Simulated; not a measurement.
{"formula": "YCo4Ga", "space_group": "P6/mmm", "property": "altermagnetism and spin splitting", "method": {"name": "r²SCAN", "program": "dft", "known_error": "Its classing of a given order agreed with a second analysis for all 137 antiferromagnets in our tests, so it is as sure as the calculated order and structure."}, "notes": ["The remaining notes are on the crystal's structure and ground state.", "r²SCAN puts the magnetic metals Cr, Fe and Co too low in energy beside many of their compounds, so one that has been made can seem unstable, most of all where that element is among its competing phases.", "r²SCAN can give a metal moments that are too large, or that the real one lacks, and can choose the wrong order."], "structure": {"cell": {"a": 8.658, "c": 3.973}, "sites": [["Y", "1a", 0, 0, 0], ["Y", "2c", "1/3", "2/3", 0], ["Co", "6j", 0.3177, 0, 0], ["Co", "6m", 0.1635, 0.327, 0.5], ["Ga", "3g", 0.5, 0, 0.5]], "relaxed_in": "r²SCAN", "starting_structure": "a guess, made by putting other elements into another crystal's structure, and relaxing or resizing it with learned potentials"}, "values": {"is_altermagnet": false, "largest_spin_moment_within_a_sphere_μB": 1.79}, "measured": ["Measured on YGaCo4 (alloy, P6/mmm): ordered moment 0.7 μB (for Co, 2 K, powder neutron diffraction).", "Measured on YCo4Ga (alloy, P6/mmm): ordered moment 0.9 μB (for Co, 293 K, neutron powder diffraction)."], "ground_state": {"method": "r²SCAN", "program": "dft", "energy_above_hull_meV_per_atom": 23, "magnetic_order": "antiferromagnetic"}, "notes_on_the_results": {"notes": ["In the calculated order, spins are parallel out to 2.75 Å, and opposed in 2/3 of the Co1–Co1 pairs at 3.16 Å and in none at 3.97 Å. An element's sites are numbered as they come in the structure. The real crystal's pattern can be another.", "It isn't an altermagnet, since a translation takes one spin's atoms to the other's, which makes the two spins' bands the same at every k-point. None of the orders that were searched is one."]}}